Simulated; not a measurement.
{"formula": "NaLiMn2Br6", "space_group": "R3", "property": "refractive index and optical absorption", "method": {"name": "r²SCAN+U+rVV10 by independent particles, moved to HSE06's gap, without excitons, local fields, phonons or spin–orbit coupling", "program": "dft", "known_error": "We have no test on magnets, and in our tests on 54 other crystals with direct gaps over 1.2 eV, it missed the refractive index measured below the gap by 3% on average."}, "notes": ["In a magnet one shift for all transitions is crude, and those within an ion's own shell, which colour many such crystals, are missing.", "The onsets share the error of HSE06's gap. We have no test on such salts of divalent manganese, and in our tests on ten ionic halides without moments, to which it gave 4 to 6 eV, HSE06 was 1.1 to 2.6 eV narrower than the measured band gap.", "Coordinates of k are in the reciprocal axes of the conventional cell.", "The remaining notes are on the crystal's structure and ground state.", "In our tests on five chlorides and bromides, the gap in r²SCAN with a U was up to 1.5 eV too narrow.", "r²SCAN+U+rVV10 can choose the wrong magnetic order, or give one to a crystal that really has none."], "values": {"refractive_index_at_long_wavelengths": 1.89, "electronic_permittivity": 3.57, "refractive_index_at_589_nm": 1.93, "refractive_index_at_589_nm_by_polarisation": {"across c": 1.93, "along c": 1.94}, "birefringence_at_long_wavelengths": 0.004, "birefringence_at_589_nm": 0.006, "abbe_number": 29, "onset_of_direct_absorption_at_1_per_μm_eV": 5.0, "onset_above_band_gap_eV": 0.27, "onset_of_direct_absorption_at_10_per_μm_eV": 5.15, "direct_absorption_at_589_nm_per_μm": 0, "efficiency_of_an_ideal_solar_cell_0.5_μm_thick_by_direct_absorption_percent": 0.0}, "structure": {"cell": {"a": 6.87, "c": 18.649}, "sites": [["Na", "3a", 0, 0, 0], ["Li", "3a", 0, 0, 0.4942], ["Mn", "3a", 0, 0, 0.3034], ["Mn", "3a", 0, 0, 0.8075], ["Br", "9b", 0.0067, 0.3508, 0.5621], ["Br", "9b", 0.0137, 0.6384, 0.0654]], "relaxed_in": "r²SCAN+U+rVV10 (U = 1.7 eV on Mn)", "starting_structure": "a calculated one from the Alexandria database"}, "ground_state": {"method": "r²SCAN+U+rVV10", "program": "dft", "energy_above_hull_meV_per_atom": 39, "magnetic_order": "ferrimagnetic"}, "notes_on_the_results": {"notes": ["Every transition is moved up by 0.75 eV, which makes the least direct gap 4.90 eV, as in HSE06. The band gap in HSE06 is 4.72 eV, and without a phonon or the flip of a spin nothing is absorbed between the two.", "The transition across r²SCAN+U+rVV10's least direct gap, at the zone-boundary point k = (0, 0.5, 1), is weak: its Kane energy 2|p|²/m is 0.02 eV, as a mean over polarisations (0.00 across c and 0.05 along c). The first transition at that point whose mean Kane energy is 1 eV or more lies 1.45 eV higher.", "The polarisations' onsets lie close together: their spread, from where one reaches 1 per μm to where all do, is 0.03 eV.", "Up to 12 eV, the mean ε₂, smoothed by 0.1 eV, has peaks of 3.6 at 5.9 eV and 4.8 at 10.4 eV.", "The remaining notes are on the crystal's structure and ground state.", "Its opposed Mn moments are equal, as in an antiferromagnet, and it counts as ferrimagnetic only because no symmetry relates their sites."]}, "run_times": {"this_property": ["HSE06 single point with band energies (10 atoms, 25 k-points, bands at 4 k-points, spin-polarised): 42 s on 16 vCPUs (Intel Xeon).", "r²SCAN+U+rVV10 single point with independent-particle optics (10 atoms, 196 k-points, 99 bands, k·p interpolation between the k-points, spin-polarised): 82 s on 16 vCPUs (Intel Xeon).", "r²SCAN+U+rVV10 single point with independent-particle optics (10 atoms, 196 k-points, 1 k-point for the optics, 34 empty bands, spin-polarised): 54 s on 16 vCPUs (Intel Xeon).", "Together these used 47 vCPU-minutes."]}}